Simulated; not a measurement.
{"material": "amorphous SiO₂/largely crystalline HfO₂ with an oxide layer of 75% B and 25% Pm", "family": "dipole layers between amorphous silica and largely crystalline hafnia", "design": {"dopant": "B", "codopant": "Pm", "share": 25}, "added_cations_1e14_per_cm2": {"B": 5.44, "Pm": 1.81}, "method": "Learned potentials made this structure. NEP89 quenched the two films, and PET-MAD relaxed them, and then, with every mass set to 25 u, melted the middle of the stack at 5000 K, held it at 3200 K for 4.5 ps, cooled it to 1400 K in 9 ps and then to 100 K, and relaxed it. r²SCAN in our DFT code at 500 eV (PAW, Γ point, dipole correction) then relaxed it for up to 12 steps, towards 0.12 eV/Å. Atoms tagged 0 stayed where the potentials put them, and those tagged 2 moved as one body. The undoped stacks' and crystalline oxides' values were calculated beforehand in our DFT code, with the same PAW files. A threshold shift is the vacuum step of a blank, which is the same stack with a layer of HfO₂, less this stack's. The learned potential is poor for open 4f shells, so it melted La in place of Pm, and only the DFT relaxation tells the two apart. There Pm is trivalent, with its 4f electrons held in the core, so their levels are left out of the gap.", "check_against_measurements": "This method missed its check: for six elements, differences between mean shifts were 0.32 V off, where 0.25 was allowed and predicting no change gives 0.44. That supports a large change's direction, and not its size. The other quantities are unchecked. No measured shift was compared for B. No measured shift was compared for Pm.", "limits": "There is no silicon channel, gate metal or fixed charge, and the layer was put at the interface by hand. The potentials have no explicit long-range electrostatics. PET-MAD's energies favour large dipoles more than r²SCAN's do, so it probably exaggerates differences between layers. The slab's free faces can set its gap. The melt's height is fixed by an assumed volume for each oxide, which the added thickness mostly repeats.", "note": "This is one small glass. Its step scatters from glass to glass by 0.6 to 1.2 V, depending on the layer, so only the mean of many is a prediction. A state's shares are as our DFT code divides it among the atoms, and another division would give other shares.", "caution": "Some of these results are doubtful; see the notes after them.", "zero_of_the_shifts": "The blank only adds HfO₂ to HfO₂, which should shift nothing, yet its vacuum step lies 0.26 ± 0.05 V from that of the stack with no layer, for an unknown cause. So the zero of these shifts is unsure by about that much, and those from the blank were mostly more negative than the measured ones.", "threshold_shift_of_all_cells_V": {"mean": -0.311, "standard_error": 0.077, "cells": 128, "mean_from_the_stack_with_no_layer": -0.047}, "r2SCAN": {"vacuum_step_hafnia_less_silica_eV": -0.174, "slab_gap_eV": 4.051, "highest_filled_state_shares": {"O": 0.96, "Si": 0.0, "Hf": 0.04, "B": 0.0, "Pm": 0.0}, "lowest_empty_state_shares": {"O": 0.46, "Si": 0.01, "Hf": 0.4, "B": 0.01, "Pm": 0.13}, "threshold_shift_V": -1.209, "largest_force_left_eV_per_angstrom": 0.064, "dopants": {"B": {"effective_coordination_number": 2.95, "oxygen_bond_angstrom": 1.374, "share_of_its_oxygens_on_Si": 0.17, "share_of_its_oxygens_on_Hf": 0.78}, "Pm": {"effective_coordination_number": 3.87, "oxygen_bond_angstrom": 2.262, "share_of_its_oxygens_on_Si": 0.12, "share_of_its_oxygens_on_Hf": 0.75}}, "Si_O_Si_bridges": 45, "oxygens_on_one_Si": 6, "O_O_bonds": 0}, "structure_from_the_learned_potentials": {"cell_angstrom": [10.5, 10.5, 29.0], "elements": "O O O O O O O O Si O Si O O O Si O Si O O Si O Si O O Si Si Si O O O Si O O O Si O Si O O O Si O O O O O O O O Si Si Si Si O Si O O O O Si O O Si O Si O Si O O O Si Si Hf O O Hf Hf O O O O Hf O O O O O Hf O Hf O O O O Hf O O Hf O Hf O Hf O O O O O O Hf O O O O Hf Hf Hf O Hf O O Hf O O O Hf O Hf O O O Hf Hf O O Hf O Hf O O O Hf O Hf O O O O O O O O O B B O B B O Pm O B Pm O B", "tags": "00101010110110110010100000011110010101010110100010100010111100111010101121212222121221211112112121121212221122221211212211212212212211211112121111111111111111111111", "positions_angstrom": [[5.346, 7.885, 5.594], [6.791, 5.822, 5.995], [9.63, 10.352, 12.744], [0.037, 2.566, 6.81], [6.814, 7.056, 12.0], [3.437, 4.273, 8.229], [8.681, 5.292, 12.239], [1.665, 0.792, 5.842], [3.848, 8.892, 11.491], [6.173, 0.739, 10.27], [1.586, 2.216, 6.604], [7.299, 5.183, 10.011], [0.339, 9.264, 10.693], [2.336, 8.826, 7.34], [7.188, 10.277, 9.461], [1.842, 3.256, 10.192], [7.77, 0.373, 6.443], [4.191, 5.452, 5.97], [6.112, 4.523, 12.155], [1.474, 7.513, 7.817], [5.046, 2.111, 12.291], [8.383, 5.905, 6.264], [7.542, 0.557, 8.038], [5.347, 9.317, 7.79], [9.937, 8.491, 6.054], [5.214, 8.133, 8.905], [2.143, 9.734, 5.979], [0.369, 3.944, 12.106], [4.789, 8.471, 12.723], [4.153, 8.106, 10.091], [9.894, 0.006, 11.126], [5.153, 6.782, 7.99], [8.458, 3.424, 8.129], [1.851, 1.795, 12.534], [2.932, 2.97, 9.044], [3.868, 10.483, 11.226], [5.375, 6.476, 6.393], [6.665, 7.827, 14.603], [8.534, 5.994, 7.889], [2.353, 8.313, 11.867], [9.028, 3.075, 6.631], [7.762, 1.658, 13.333], [9.869, 4.888, 9.897], [8.937, 9.77, 6.144], [0.318, 6.688, 11.599], [9.098, 7.178, 5.517], [3.725, 9.862, 5.538], [1.899, 6.135, 7.037], [8.564, 10.311, 10.286], [8.52, 4.809, 9.0], [6.365, 8.2, 13.069], [2.922, 4.879, 6.798], [5.168, 9.394, 6.162], [10.449, 7.977, 7.508], [8.202, 0.102, 13.52], [0.84, 8.941, 5.275], [6.651, 8.702, 9.585], [10.486, 1.488, 10.827], [8.423, 2.572, 15.446], [1.008, 2.613, 11.42], [6.382, 10.398, 5.729], [2.355, 1.893, 7.99], [1.128, 7.872, 10.84], [4.171, 2.272, 9.808], [5.318, 3.493, 13.092], [8.192, 1.866, 5.935], [4.813, 1.288, 10.913], [2.261, 3.598, 6.006], [1.618, 7.314, 9.413], [8.988, 4.465, 5.78], [10.104, 5.218, 11.476], [7.205, 5.54, 11.604], [3.915, 2.368, 23.3], [2.054, 0.628, 14.629], [2.626, 4.121, 23.67], [4.25, 5.972, 19.94], [1.249, 4.12, 22.2], [0.127, 9.37, 21.903], [7.907, 5.863, 21.709], [7.901, 9.365, 21.709], [8.321, 10.35, 15.12], [3.911, 9.368, 23.3], [3.082, 8.585, 15.769], [5.38, 5.869, 21.902], [5.065, 7.618, 23.721], [7.095, 4.13, 20.086], [2.653, 9.368, 21.717], [9.074, 1.118, 16.747], [2.585, 2.336, 18.429], [2.459, 4.554, 14.88], [6.568, 0.481, 20.082], [7.871, 7.617, 23.661], [9.688, 8.052, 15.744], [4.046, 4.117, 20.456], [1.248, 7.621, 22.202], [6.336, 9.618, 17.429], [2.62, 0.618, 23.672], [2.433, 9.281, 19.559], [7.538, 6.971, 17.444], [3.917, 5.868, 23.298], [9.128, 2.074, 18.674], [6.5, 4.12, 22.195], [6.604, 7.666, 20.069], [10.312, 7.621, 23.725], [5.067, 4.119, 23.722], [2.623, 7.621, 23.673], [6.365, 3.24, 14.394], [1.453, 5.163, 16.922], [9.16, 9.368, 23.293], [2.657, 5.872, 21.716], [0.129, 2.37, 21.904], [5.376, 9.37, 21.905], [3.543, 3.052, 16.027], [9.162, 2.369, 23.293], [2.585, 1.399, 16.493], [0.655, 2.27, 19.116], [5.063, 0.619, 23.724], [3.904, 2.262, 19.895], [7.87, 0.621, 23.658], [10.31, 0.619, 23.722], [7.658, 8.426, 16.23], [9.35, 5.634, 18.903], [7.873, 4.122, 23.67], [9.342, 9.628, 17.41], [6.493, 0.62, 22.192], [7.904, 2.377, 21.71], [5.453, 9.26, 19.424], [0.132, 5.871, 21.909], [10.314, 4.118, 23.724], [1.236, 0.569, 20.038], [1.246, 0.62, 22.2], [9.161, 5.867, 23.296], [0.52, 1.677, 17.078], [3.708, 5.564, 16.298], [6.496, 7.62, 22.192], [2.248, 10.068, 17.488], [0.706, 6.075, 18.866], [1.37, 2.87, 14.609], [1.29, 7.627, 20.1], [2.655, 2.366, 21.718], [7.477, 6.02, 19.277], [5.377, 2.37, 21.904], [7.294, 2.232, 19.481], [3.94, 8.681, 18.033], [7.134, 9.617, 12.809], [4.036, 7.972, 20.245], [3.996, 0.165, 19.828], [4.735, 0.807, 16.718], [3.999, 4.198, 13.637], [0.524, 7.833, 17.701], [2.844, 6.035, 18.514], [7.051, 1.343, 17.355], [2.718, 5.599, 17.218], [1.736, 1.756, 13.915], [1.668, 6.158, 14.126], [7.57, 2.506, 14.406], [10.094, 8.499, 17.008], [0.97, 4.101, 19.901], [5.436, 3.914, 16.763], [5.591, 5.558, 18.54], [5.963, 0.462, 17.115], [1.353, 8.239, 14.436], [5.453, 2.642, 18.733], [3.16, 9.099, 16.986]]}, "structure_after_r2SCAN": {"cell_angstrom": [10.5, 10.5, 29.0], "elements": "O O O O O O O O Si O Si O O O Si O Si O O Si O Si O O Si Si Si O O O Si O O O Si O Si O O O Si O O O O O O O O Si Si Si Si O Si O O O O Si O O Si O Si O Si O O O Si Si Hf O O Hf Hf O O O O Hf O O O O O Hf O Hf O O O O Hf O O Hf O Hf O Hf O O O O O O Hf O O O O Hf Hf Hf O Hf O O Hf O O O Hf O Hf O O O Hf Hf O O Hf O Hf O O O Hf O Hf O O O O O O O O O B B O B B O Pm O B Pm O B", "tags": "00101010110110110010100000011110010101010110100010100010111100111010101121212222121221211112112121121212221122221211212211212212212211211112121111111111111111111111", "positions_angstrom": [[5.346, 7.885, 5.594], [6.791, 5.822, 5.995], [9.648, 10.26, 12.653], [0.037, 2.566, 6.81], [6.603, 6.874, 11.902], [3.437, 4.273, 8.229], [8.657, 5.306, 12.218], [1.665, 0.792, 5.842], [3.804, 8.862, 11.471], [6.124, 0.66, 10.226], [1.586, 2.216, 6.604], [7.273, 5.086, 9.989], [0.382, 9.279, 10.57], [2.336, 8.826, 7.34], [7.176, 10.236, 9.436], [1.813, 3.254, 10.159], [7.77, 0.373, 6.443], [4.191, 5.452, 5.97], [6.202, 4.273, 12.16], [1.474, 7.513, 7.817], [5.033, 1.925, 12.293], [8.383, 5.905, 6.264], [7.542, 0.557, 8.038], [5.347, 9.317, 7.79], [9.937, 8.491, 6.054], [5.214, 8.133, 8.905], [2.143, 9.734, 5.979], [0.331, 3.903, 12.067], [4.757, 8.471, 12.692], [4.14, 8.085, 10.073], [9.898, -0.019, 11.045], [5.153, 6.782, 7.99], [8.458, 3.424, 8.129], [1.806, 1.667, 12.392], [2.932, 2.97, 9.044], [3.781, 10.436, 11.14], [5.375, 6.476, 6.393], [6.628, 7.603, 14.489], [8.534, 5.994, 7.889], [2.316, 8.262, 11.859], [9.028, 3.075, 6.631], [7.692, 1.435, 13.267], [9.867, 4.917, 9.888], [8.937, 9.77, 6.144], [0.272, 6.71, 11.593], [9.098, 7.178, 5.517], [3.725, 9.862, 5.538], [1.899, 6.135, 7.037], [8.557, 10.255, 10.24], [8.52, 4.809, 9.0], [6.307, 8.047, 12.987], [2.922, 4.879, 6.798], [5.168, 9.394, 6.162], [10.449, 7.977, 7.508], [8.196, -0.106, 13.411], [0.84, 8.941, 5.275], [6.666, 8.654, 9.554], [10.408, 1.492, 10.738], [8.42, 2.294, 15.377], [0.962, 2.576, 11.355], [6.382, 10.398, 5.729], [2.355, 1.893, 7.99], [1.105, 7.863, 10.807], [4.161, 2.27, 9.819], [5.321, 3.302, 13.084], [8.192, 1.866, 5.935], [4.769, 1.212, 10.876], [2.261, 3.598, 6.006], [1.618, 7.273, 9.403], [8.988, 4.465, 5.78], [10.087, 5.213, 11.476], [7.162, 5.402, 11.585], [3.838, 1.908, 23.114], [1.939, 0.317, 14.411], [2.549, 3.662, 23.484], [4.262, 5.542, 19.756], [1.172, 3.66, 22.014], [0.05, 8.911, 21.717], [7.83, 5.404, 21.523], [7.824, 8.905, 21.522], [8.314, 10.064, 14.989], [3.835, 8.908, 23.114], [3.054, 8.232, 15.548], [5.303, 5.409, 21.716], [4.989, 7.158, 23.535], [7.061, 3.681, 19.888], [2.576, 8.909, 21.531], [9.047, 0.775, 16.611], [2.536, 1.906, 18.269], [2.384, 4.259, 14.766], [6.495, 0.035, 19.896], [7.794, 7.157, 23.475], [9.751, 7.767, 15.545], [3.999, 3.684, 20.275], [1.172, 7.161, 22.016], [6.298, 9.256, 17.263], [2.544, 0.159, 23.485], [2.351, 8.823, 19.36], [7.548, 6.653, 17.314], [3.84, 5.408, 23.112], [9.088, 1.646, 18.542], [6.424, 3.66, 22.009], [6.456, 7.163, 19.885], [10.235, 7.161, 23.539], [4.991, 3.659, 23.536], [2.546, 7.162, 23.487], [6.333, 2.998, 14.407], [1.423, 4.811, 16.743], [9.083, 8.908, 23.106], [2.58, 5.412, 21.53], [0.053, 1.911, 21.718], [5.299, 8.911, 21.719], [3.461, 2.67, 15.856], [9.085, 1.91, 23.107], [2.528, 1.018, 16.317], [0.607, 1.833, 18.973], [4.986, 0.16, 23.538], [3.852, 1.818, 19.735], [7.793, 0.161, 23.471], [10.233, 0.16, 23.535], [7.664, 8.105, 16.125], [9.308, 5.187, 18.673], [7.796, 3.662, 23.484], [9.313, 9.249, 17.267], [6.416, 0.16, 22.006], [7.827, 1.918, 21.523], [5.374, 8.828, 19.241], [0.056, 5.412, 21.722], [10.238, 3.658, 23.537], [1.164, 0.107, 19.853], [1.17, 0.16, 22.014], [9.085, 5.408, 23.109], [0.481, 1.281, 16.922], [3.702, 5.158, 16.194], [6.419, 7.16, 22.005], [2.229, 9.675, 17.288], [0.658, 5.649, 18.701], [1.275, 2.575, 14.503], [1.196, 7.18, 19.929], [2.578, 1.906, 21.532], [7.445, 5.574, 19.096], [5.3, 1.911, 21.718], [7.237, 1.784, 19.307], [3.902, 8.249, 17.823], [7.188, 9.38, 12.664], [3.931, 7.534, 20.042], [3.917, -0.289, 19.651], [4.708, 0.437, 16.508], [3.989, 4.013, 13.56], [0.531, 7.474, 17.543], [2.801, 5.58, 18.396], [7.003, 0.982, 17.18], [2.697, 5.205, 17.09], [1.65, 1.495, 13.767], [1.633, 5.857, 13.989], [7.542, 2.254, 14.367], [10.113, 8.154, 16.846], [0.9, 3.669, 19.725], [5.332, 3.452, 16.651], [5.584, 5.088, 18.316], [5.922, 0.093, 16.937], [1.311, 7.927, 14.307], [5.383, 2.192, 18.558], [3.134, 8.705, 16.783]]}, "notes_on_the_results": {"known_limit": "Where our DFT code holds a lanthanide's 4f shell in the core, it uses pslibrary's PAW files with an added f projector. That projector was set by agreement with VASP, so a repeat in VASP isn't wholly independent. "}, "run_times": ["melt and quench of 2 cells with the learned potential PET-MAD, 64 runs (164 atoms): 3,337 to 7,454 s each on 4 vCPUs (AMD EPYC).", "r²SCAN relaxation in our DFT code, 128 runs (164 atoms): 127 to 736 s each on 16 vCPUs (AMD EPYC, Intel Xeon).", "HSE06 single point in our DFT code, 4 runs (164 atoms): 388 to 731 s each on 16 vCPUs (AMD EPYC, Intel Xeon)."]}